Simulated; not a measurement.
{"formula": "Ga4GeSb2Te", "space_group": "I-42m", "property": "point defect", "of": {"defect": "Si on Ga's site"}, "method": {"name": "HSE06 supercell at one k-point, with the atoms held where r²SCAN+rVV10 left them after a search in PBEsol, and corrected for its size", "program": "VASP 6.6.1, with our DFT code for the band gap and the permittivities, and pydefect 0.10.1 for the correction", "known_error": "Twenty donors' levels were 0.13 eV from measured ones on average, but the eight deeper than 0.1 eV were 0.3 off and the worst 1.2."}, "notes": ["Charges from +1 to −1 were calculated, in a supercell of 48 atoms whose images lie 11.3 Å apart. There, at one mean-value k-point, away from Γ, VASP relaxed twelve defect structures with PBEsol, and then, with r²SCAN+rVV10, the best at each charge that the defect held. A relaxation stops, often at its first step in the second functional, once it is predicted to gain under 4 meV more in the first or 8 meV in the second, and that gain is counted. One that runs out of steps may have up to 50 meV left. The size correction (after Kumagai and Oba) uses a static permittivity of 16.1 to 16.5 by axis.", "Only the nearest neighbours are listed, so longer bonds may be left out.", "A shallow level's depth isn't the hybrid's own, since the model takes its mass and permittivity from the study in r²SCAN.", "The remaining notes are on the crystal's structure and ground state.", "The ground state's two gaps alone don't show whether spin–orbit coupling has inverted the bands.", "Without spin–orbit coupling, a narrow gap in r²SCAN+rVV10 of a compound of Sb, Te, Hg or Tl can be too wide as well as too narrow.", "With spin–orbit coupling a gap in r²SCAN+rVV10 is usually too narrow, unless the bands are inverted, so it needn't be nearer the real one than the gap without."], "values": {"host_band_gap_eV": 0.91, "stable_charges": [1, 0], "transition_levels": [{"charges": "+1/0", "above_valence_band_eV": 0.91, "below_conduction_band_eV": 0.0, "kind": "shallow donor"}]}, "structure": {"cell": {"a": 6.022, "c": 12.047}, "sites": [["Ga", "8i", 0.228, 0.228, 0.1223], ["Ge", "2a", 0, 0, 0], ["Sb", "4d", 0, 0.5, 0.25], ["Te", "2b", 0, 0, 0.5]], "relaxed_in": "r²SCAN+rVV10", "starting_structure": "a calculated one, made by putting other elements into a structure from the Materials Project or the Crystallography Open Database and relaxing it with the learned potential PET-OMat"}, "ground_state": {"method": "r²SCAN+rVV10", "program": "our DFT code", "energy_above_hull_meV_per_atom": 5, "magnetic_order": "none"}, "notes_on_the_results": {"notes": ["VASP then ran HSE06 on two of the defect's structures and on the perfect cell, with the atoms held. Those are the states that were stable in r²SCAN or might become so, and the hybrid hasn't tested any other charge. The valence-band top is the perfect cell's highest level, moved by r²SCAN's step from its k-point to the true top, and the gap of 0.9 eV is HSE06's by our DFT code. These values leave out spin–orbit coupling, which narrows the ground state's gap by 0.19 eV.", "As the Fermi level rises through the gap, the defect's charge goes from +1 to 0. (+1/0) is shallow: no deeper state of its electron was found, and a hydrogen-like model with a calculated band mass of 0.15 free-electron masses binds it by under 0.01 eV. No negative state was found to be stable in the gap (though the crossing (+1/−1) lies only 0.14 eV inside the conduction band).", "Counting from the valence-band top, the study from r²SCAN+rVV10's energies, in the same gap, has (+1/−1) at 0.88 eV.", "At a charge of +1, it has 1 Ge at 2.43 Å, 2 Sb at 2.60 Å and 1 Te at 2.64 Å, where Ga had 1 Ge at 2.44 Å, 2 Sb at 2.63 Å and 1 Te at 2.75 Å."]}, "run_times": {"this_property": ["Our DFT code, r²SCAN single point, 2 runs (8 atoms): 8 s (75 k-points) and 9 s (200 k-points) on 4 vCPUs (Intel Xeon).", "Our DFT code, r²SCAN single point with band energies, 3 runs (8 atoms, 5×5×5 k-mesh): from 9 s (bands at 4 k-points) to 20 s (bands at 70 k-points) on 4 vCPUs (Intel Xeon), summing to 39 s.", "Our DFT code, HSE06 single point with band energies (8 atoms, 75 k-points, bands at 1 k-point): 53 s on 16 vCPUs (AMD EPYC).", "Our DFT code, r²SCAN DFPT Γ-point phonons, permittivity and Born charges with their ground state (8 atoms, 200 k-points, further k-points of its own for the field's response): 2.4 min on 16 vCPUs (Intel Xeon).", "pydefect, finite-size charge corrections, 13 runs: 2 to 3 s each on 4 vCPUs, summing to 27 s.", "Its runs, timed or not, include those on the perfect crystal, and the semilocal search for the defect's structures."]}}